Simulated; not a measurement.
{"formula": "B2AsP", "space_group": "P-4m2", "property": "point defect", "of": {"defect": "Se on As's site"}, "method": {"name": "r²SCAN supercell at one k-point, searched from several starting structures in PBEsol, corrected for its size, and set against HSE06's band edges", "program": "VASP 6.6.1, with our DFT code for the band edges and the permittivity, and pydefect 0.10.1 for the correction"}, "notes": ["Charges from +1 to −1 were calculated, in a supercell of 68 atoms whose images lie 9.9 Å apart. There, at one mean-value k-point, away from Γ, VASP relaxed eight defect structures with PBEsol, and then, with r²SCAN, the best at each charge that the defect held. A relaxation stops, often at its first step in the second functional, once it is predicted to gain under 4 meV more in the first or 8 meV in the second, and that gain is counted. One that runs out of steps may have up to 50 meV left. The size correction (after Kumagai and Oba) uses a static permittivity of 9.1 to 9.2 by axis.", "Only the nearest neighbours are listed, so longer bonds may be left out.", "The remaining notes are on the crystal's structure and ground state.", "The gap in r²SCAN is typically 20 to 30% too narrow, by our tests."], "caution": "Some of these results are doubtful; see the notes after them.", "structure": {"cell": {"a": 3.293, "c": 4.661}, "sites": [["B", "2g", 0, 0.5, 0.2624], ["As", "1a", 0, 0, 0], ["P", "1c", 0.5, 0.5, 0.5]], "relaxed_in": "r²SCAN", "starting_structure": "a calculated one from the Alexandria database"}, "values": {"host_band_gap_eV": 1.8, "stable_charges": [1, 0], "further_charges_may_be_stable": true, "transition_levels": [{"charges": "+1/0", "above_valence_band_eV": 1.73, "below_conduction_band_eV": 0.08, "kind": "shallow donor"}], "formation_energy_with_fermi_level_at_valence_band_top_eV": {"+1": 0.49, "0": 2.21}, "formation_energy_with_fermi_level_in_mid_gap_eV": 1.39, "growth_for_these_energies": {"favours_the_defect": "most", "chemical_potentials_from_elements_at_0_K_eV": {"Se": -0.24, "As": 0.0}, "in_equilibrium_with": ["the phases into which the crystal would decompose, in its place", "elemental As", "solid As₄Se₄ from the Materials Project"]}}, "ground_state": {"method": "r²SCAN", "program": "our DFT code", "energy_above_hull_meV_per_atom": 29, "magnetic_order": "none"}, "notes_on_the_results": {"notes": ["Aligned by the mean electrostatic potential, HSE06's valence-band top lies 0.34 eV below r²SCAN's, and its conduction-band bottom 0.16 eV above r²SCAN's, whose gap is 1.31 eV with the supercell's settings. Unless it is said below, a deep level stays put while those edges move, so its depth changes by that edge's shift.", "The level (+1/0) is shallow: no deeper state of its electron was found by a search that began in PBEsol, and a hydrogen-like model with a calculated band mass of 0.48 free-electron masses binds it by roughly 0.077 eV.", "At a charge of +1, it has 4 B at 2.08 Å, where As had 4 B at 2.05 Å.", "These energies put the crystal 29 meV per atom above its competing phases of other formulas, which is within the functional's error, so it is taken as level with them, which narrows the chemical potentials' range or fixes them.", "At a charge of −1 the extra electrons spread widely from each of the search's usual starting structures that settled in PBEsol, whose conduction band lies too low. A DX centre isn't ruled out.", "With the Fermi level at the valence-band top, the formation energy is 5.05 eV at a charge of −1. By these runs that charge is never stable, and in a larger cell the defect may not keep it."], "on_the_method": {"known_error": "Twenty donors' levels were 0.15 eV from measured ones on average, but the seven deeper than 0.1 eV were 0.4 off and the worst 1.4; formation energies were 0.5 eV off for Schottky and Frenkel pairs, nearly all in halides, and a like calculation of neutral oxygen vacancies was 0.8 eV off."}}, "run_times": {"this_property": ["Our DFT code, r²SCAN single point (4 atoms, 245 k-points): 5 s on 4 vCPUs (Intel Xeon).", "Our DFT code, HSE06 single point with band energies (4 atoms, 256 k-points, bands at 3 k-points): 16 s on 16 vCPUs (Intel Xeon).", "Our DFT code, r²SCAN single point with band energies (4 atoms, 567 k-points, bands at 4 k-points): 7 s on 4 vCPUs (Intel Xeon).", "Our DFT code, r²SCAN DFPT Γ-point phonons, permittivity and Born charges with their ground state (4 atoms, 490 k-points, 1,690-point k-mesh for the density and further k-points of its own for the field's response): 53 s on 4 vCPUs (AMD EPYC).", "pydefect, finite-size charge corrections, 8 runs: 2 to 3 s each on 4 vCPUs (AMD EPYC), summing to 22 s.", "Its runs, timed or not, include those on the perfect crystal, and any on an element, but not those behind its hull of competing phases."]}}